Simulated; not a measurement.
{"formula": "FeIn3Ti2O10", "space_group": "P2_1", "property": "effective masses", "method": {"name": "r²SCAN+U without spin–orbit coupling or phonons, as the bare bands' conductivity masses, averaged over each edge's carriers at 300 K", "program": "The DFT code and BoltzTraP2 26.3.1"}, "notes": ["A carrier's mass is the harmonic mean over directions.", "The distance to the next band is the least at one k-point, among the states within 0.1 eV of the edge.", "Spin–orbit coupling on its heavy atoms can change the masses markedly.", "The moments are held in their order, which a real crystal may have lost at 300 K. Another order, even of nearly the same energy, can halve or double a heavy mass.", "These masses can depend strongly on the U, and with the same U two codes differed by a quarter in one of our tests. Real carriers in such a crystal may hop as small polarons, which are left out.", "The remaining notes are on the crystal's structure and ground state.", "In our tests on oxides, the gap in r²SCAN with a U missed measured ones by 0.5 eV on average, and was about as often too wide as too narrow.", "r²SCAN+U can choose the wrong magnetic order, or give one to a crystal that really has none."], "caution": "Some of these results are doubtful; see the notes after them.", "structure": {"cell": {"a": 5.925, "b": 10.119, "c": 6.411, "beta": 107.94}, "sites": [["Fe", "2a", 0.1901, 0, 0.493], ["In", "2a", 0.2289, 0.823, 0.9968], ["In", "2a", 0.2489, 0.153, 0.0027], ["In", "2a", 0.2712, 0.4882, 0.005], ["Ti", "2a", 0.2572, 0.6575, 0.5006], ["Ti", "2a", 0.303, 0.3101, 0.5093], ["O", "2a", 0.0531, 0.1985, 0.5031], ["O", "2a", 0.1061, 0.9881, 0.1641], ["O", "2a", 0.1411, 0.6559, 0.1689], ["O", "2a", 0.1431, 0.4727, 0.5005], ["O", "2a", 0.168, 0.32, 0.1714], ["O", "2a", 0.3359, 0.9888, 0.8323], ["O", "2a", 0.3601, 0.6562, 0.8321], ["O", "2a", 0.374, 0.8381, 0.4965], ["O", "2a", 0.3886, 0.3202, 0.8311], ["O", "2a", 0.4372, 0.1208, 0.494]], "relaxed_in": "r²SCAN+U (U = 2.5 eV on Fe and 1.4 eV on Ti)", "starting_structure": "a calculated one from the Materials Project"}, "values": {"electron_mass_mₑ": 0.41, "electron_masses_by_direction_mₑ": {"normal to the ab plane": 0.34, "along b": 0.44, "along a": 0.47}, "electron_density_of_states_mass_mₑ": 0.4, "effective_density_of_conduction_states_at_300_K_per_cm3": 6.3e+18, "distance_to_the_next_conduction_band_of_its_spin_eV": 0.2, "hole_mass_mₑ": 4.4, "hole_masses_by_direction_mₑ": {"at 7° from the normal to the bc plane": 2.8, "at 7° from c": 4.0, "along b": 16}, "hole_density_of_states_mass_mₑ": 6.4, "effective_density_of_valence_states_at_300_K_per_cm3": 4.1e+20, "distance_to_the_next_valence_band_of_its_spin_eV": 0.0}, "ground_state": {"method": "r²SCAN+U", "program": "dft", "energy_above_hull_meV_per_atom": 11, "magnetic_order": "antiferromagnetic"}, "notes_on_the_results": {"notes": ["Two bands of one spin meet at the valence top, to within 5 meV.", "The magnetic cell is twice as large as the crystal's primitive cell. That folds the bands, so the next band can be the same one, brought from another wavevector."], "on_the_method": {"known_error": "We have no test on magnets or on bands as narrow as its holes', whose masses depend strongly on the functional and the U, and whose real carriers often hop as small polarons."}}, "run_times": {"this_property": ["r²SCAN+U single point with band energies, 9 runs (64 atoms, 60 k-points, spin-polarised): from 67 s (bands at 1 k-point) to 11 min (bands at 160 k-points) on 16 vCPUs, summing to 58 min.", "BoltzTraP2, band interpolation and Boltzmann transport (64 atoms, 30 bands, 344 irreducible k-points): 20 s on 4 vCPUs (AMD EPYC).", "Together these used 15 vCPU-hours."]}}